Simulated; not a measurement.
{"formula": "Ti20Se19", "space_group": "P1", "property": "orbital make-up of the electronic states", "method": {"name": "r²SCAN, with Löwdin's projections of the states", "program": "our DFT code", "known_error": "In our tests on 61 crystals, our DFT code and VASP agreed within 0.05 eV on a centre and 1 point on a share nine times in ten, but another choice of orbitals often changes a share by 10 to 60% of itself, and typically moves a centre by 0.1 eV, or by 0.3 for an early metal's d and 0.7 for a metal's p."}, "notes": ["Our DFT code projects the states on free atoms' orbitals, made orthogonal by Löwdin's method, and our own script averages over energy, so counts and shares are approximate.", "A shell's centre is the mean energy of the middle 80% of its filled states, over all its element's atoms, and its marks are the means around their 10% and 90% points. Its count includes its share of the bonds, so a formally empty shell has one too.", "Energies are from the Fermi level, and states are counted down to −17 eV. A shell may have gaps between its marks, so its centre is a mean and needn't be a level. Weight in a distant band can pull a mark far out, and the centre too.", "Densities of states are of both spins, and are converged to about 5%, except beside narrow peaks and in dips. Those at the Fermi level are averaged over about 0.1 eV, so beside a steep edge they take in its tail.", "The rest of the states lies in shells that aren't named, such as most elements' outer s, or in no orbital, as between the atoms. Most metals' empty p shells aren't projected on, so their neighbours' counts and shares take in part of that weight.", "These states are calculated without spin–orbit coupling, which would split Se 4p.", "The remaining notes are on the crystal's structure and ground state.", "r²SCAN can give a metal moments that are too large, or that the real one lacks, and can choose the wrong order."], "caution": "The crystal's structure or ground state is in some doubt; see the notes after the results.", "values": {"filled_shells": {"Ti 3d": {"electrons_per_atom": 3.0, "centre_eV": -2.06, "lower_mark_eV": -6.5, "upper_mark_eV": -0.4}, "Se 4p": {"electrons_per_atom": 4.6, "centre_eV": -4.86, "lower_mark_eV": -6.6, "upper_mark_eV": -3.2}}, "states_at_the_fermi_level_per_eV_per_atom": 0.3, "mean_states_per_eV_per_atom_in_ranges_from_the_fermi_level": {"−1.5 to 0 eV": 0.71, "−0.3 to 0 eV": 0.42, "0 to 0.3 eV": 0.44, "0 to 1.5 eV": 0.94}, "shares_at_the_fermi_level_percent": {"Ti 3d": 87, "Se 4p": 7, "the rest": 6}, "states_at_the_fermi_level_per_eV_per_atom_of_its_element": {"Ti 3d": 0.52, "Se 4p": 0.043}}, "structure": {"cell": {"a": 7.345, "b": 9.318, "c": 11.341, "alpha": 95.3, "beta": 102.29, "gamma": 110.65}, "sites": [["Ti", "1a", 0, 0, 0], ["Ti", "1a", 0.0365, 0.5653, 0.5432], ["Ti", "1a", 0.0862, 0.8997, 0.6007], ["Ti", "1a", 0.1381, 0.4609, 0.1531], ["Ti", "1a", 0.1986, 0.8056, 0.2004], ["Ti", "1a", 0.2423, 0.3681, 0.7454], ["Ti", "1a", 0.2904, 0.6977, 0.8034], ["Ti", "1a", 0.3288, 0.2709, 0.3431], ["Ti", "1a", 0.3928, 0.5959, 0.3987], ["Ti", "1a", 0.4458, 0.1692, 0.9458], ["Ti", "1a", 0.4909, 0.4983, 0.0047], ["Ti", "1a", 0.5311, 0.0672, 0.5464], ["Ti", "1a", 0.5995, 0.4014, 0.6011], ["Ti", "1a", 0.6459, 0.9725, 0.1479], ["Ti", "1a", 0.6861, 0.3, 0.2026], ["Ti", "1a", 0.7324, 0.8653, 0.7471], ["Ti", "1a", 0.7978, 0.2023, 0.7982], ["Ti", "1a", 0.8439, 0.7717, 0.3445], ["Ti", "1a", 0.8838, 0.0977, 0.4029], ["Ti", "1a", 0.9346, 0.6659, 0.9486], ["Se", "1a", 0.0102, 0.9952, 0.2354], ["Se", "1a", 0.0755, 0.0897, 0.7994], ["Se", "1a", 0.1231, 0.4759, 0.915], ["Se", "1a", 0.2054, 0.7862, 0.4328], ["Se", "1a", 0.2519, 0.1808, 0.5428], ["Se", "1a", 0.2777, 0.8902, 0.9993], ["Se", "1a", 0.3216, 0.2738, 0.1127], ["Se", "1a", 0.4034, 0.5872, 0.6307], ["Se", "1a", 0.4563, 0.9784, 0.7468], ["Se", "1a", 0.4758, 0.69, 0.2004], ["Se", "1a", 0.5221, 0.0803, 0.3143], ["Se", "1a", 0.6101, 0.3917, 0.8349], ["Se", "1a", 0.6582, 0.7778, 0.9491], ["Se", "1a", 0.679, 0.487, 0.3977], ["Se", "1a", 0.7192, 0.8756, 0.5118], ["Se", "1a", 0.8137, 0.1932, 0.0366], ["Se", "1a", 0.8613, 0.5747, 0.151], ["Se", "1a", 0.8767, 0.289, 0.5952], ["Se", "1a", 0.9239, 0.6759, 0.7124]], "relaxed_in": "r²SCAN", "starting_structure": "a calculated one from the Materials Project"}, "ground_state": {"method": "r²SCAN", "program": "our DFT code", "energy_above_hull_meV_per_atom": 62, "magnetic_order": "ferrimagnetic", "kind_of_order_is_decided_in_this_method": false}, "notes_on_the_results": {"notes": ["Within 1.5 eV of the Fermi level the density of states, per eV and atom and averaged over about 0.1 eV, is highest (1.41) at the upper end of that range. Within 1.5 eV of the Fermi level it is lowest (0.21) at the lower end of that range.", "The remaining notes are on the crystal's structure and ground state.", "The magnetic order is undecided, since the lowest states are too close to rank with confidence."]}, "run_times": {"this_property": ["Our DFT code, r²SCAN single point with density of states (39 atoms, 96 k-points, 480-point k-mesh for the density of states, spin-polarised): 1.8 h on 16 vCPUs (Intel Xeon)."]}}